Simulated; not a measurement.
{"formula": "ScAl", "space_group": "Pbcm", "property": "magnetic ordering temperature, exchange couplings and magnons", "method": {"name": "r²SCAN linear response, with a classical Monte Carlo", "program": "The DFT code and UppASD 6.0.2"}, "notes": ["The spins are turned slightly, with all the electrons free to relax, and the energy is mapped on E = −Σ J e·e over pairs of unit vectors, so a positive J favours parallel spins.", "The model leaves out anisotropy, which can hold a collinear order against a small gain.", "The Curie–Weiss temperature is much rougher than an ordering temperature, and can have the wrong sign where couplings compete.", "A coupling's neighbours are the number of such pairs that an atom of its first site has, on average.", "An element's sites are numbered as they come in the structure."], "caution": "Some of these results are doubtful; see the notes after them.", "structure": {"cell": {"a": 5.542, "b": 10.795, "c": 5.321}, "sites": [["Sc", "4d", 0.1039, 0.1701, 0.25], ["Sc", "4d", 0.3458, 0.4824, 0.25], ["Al", "4c", 0.5677, 0.25, 0], ["Al", "4d", 0.1489, 0.9072, 0.25]], "relaxed_in": "r²SCAN", "starting_structure": "a guess, made by putting other elements into another crystal's structure, and relaxing or resizing it with learned potentials"}, "values": {"curie_temperature_K": null, "mean_field_temperature_K": null, "curie_weiss_temperature_K": 44, "model_keeps_the_order": false, "magnon_bandwidth_meV": null, "mean_spins_with_what_they_induce_μB": {"Sc1": 0.22, "Sc2": 0.25}, "chief_couplings": [{"pair": "Sc1–Sc1", "distance_Å": 3.17, "neighbours": 2, "J_meV": 0.64}, {"pair": "Sc1–Sc1", "distance_Å": 4.68, "neighbours": 2, "J_meV": 0.55}, {"pair": "Sc2–Sc2", "distance_Å": 3.18, "neighbours": 2, "J_meV": 1.68}, {"pair": "Sc2–Sc2", "distance_Å": 4.68, "neighbours": 2, "J_meV": 0.99}, {"pair": "Sc1–Sc2", "distance_Å": 3.21, "neighbours": 1, "J_meV": 5.39}, {"pair": "Sc1–Sc2", "distance_Å": 3.4, "neighbours": 2, "J_meV": 0.91}, {"pair": "Sc1–Sc2", "distance_Å": 3.63, "neighbours": 1, "J_meV": -0.4}, {"pair": "Sc1–Sc2", "distance_Å": 3.66, "neighbours": 1, "J_meV": 0.47}, {"pair": "Sc1–Sc2", "distance_Å": 5.23, "neighbours": 2, "J_meV": -0.47}, {"pair": "Sc1–Sc2", "distance_Å": 5.23, "neighbours": 2, "J_meV": 0.09}]}, "ground_state": {"method": "r²SCAN", "program": "dft", "energy_above_hull_meV_per_atom": 19, "magnetic_order": "ferromagnetic", "kind_of_order_is_decided_in_this_method": false}, "notes_on_the_results": {"notes": ["No d or f shell in it has a moment of over 0.25 μB, so the model takes the atoms with the largest moments for its spins. Such moments needn't act as rigid spins, so its temperatures may be far off.", "In this calculation it is a metal.", "All of one atom's couplings add up to: Sc1 +9.88, Sc2 +12.4 meV. The model fades them out between 12 and 24 Å, and each sum is of the faded ones, though the chief couplings are given whole.", "Cooled in UppASD, the model ends in a spiral with a period of about 22 Å, 0.17 meV per spin below this order. That gain is 3.0% of the cooled state's energy. In that state the Sc1–Sc1 pairs at 3.17 Å that are parallel in this order have a mean cosine of +0.07, and the Sc1–Sc2 pairs at 5.23 Å that are parallel in this order have a mean cosine of +0.47.", "In a classical Monte Carlo (UppASD) the cooled state orders at 22 K, against 45 K in mean field. Since that state isn't the collinear order that was calculated, neither of its temperatures is given as a value. Couplings from small turns may not hold so far from the calculated order, so they suggest only that turning some spins would lower it. Moments this small change their size as they turn, which the model leaves out, so the temperatures may be wrong by a factor of two or more.", "The response is on a k-mesh of 450 points, with a smearing of 0.1 eV.", "A metal's distant couplings converge slowly. In our test on 142 metals of up to 16 atoms, by the force theorem, a k-mesh 1.5 times as fine, with the couplings faded out by 36 Å, changed the mean-field temperature by a median 1%. It changed those stiffnesses and magnon speeds that we would give as values by a median 3%, and one in ten by over 14%, and it reversed the order's stability against small turns in 9 of the metals.", "The remaining notes are on the crystal's structure and ground state.", "The crystal lies 19 meV per atom above another structure of this formula, one from OQMD in space group Pbam.", "Another structure of this formula, one from the Materials Project in space group Pm-3m, lies 12 meV per atom below the crystal.", "The magnetic order is undecided, since the lowest states are too close to rank with confidence. DFT often gives a metal weak moments that the real one lacks, so this one's may not be real."]}, "run_times": {"this_property": ["r²SCAN single point (16 atoms, 48 k-points, spin-polarised, light settings): 38 s on 4 vCPUs (Intel Xeon).", "r²SCAN single point with exchange couplings (16 atoms, 450 k-points, spin-polarised): 51 min on 16 vCPUs (Intel Xeon).", "UppASD, classical Heisenberg Monte Carlo temperature scan with the model's ground state (8 spins and 5,744 couplings per cell, supercells of some thousands of spins): 15 min on 4 vCPUs (Intel Xeon).", "Together these used 15 vCPU-hours."]}}